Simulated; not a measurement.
{"formula": "BiSc(BO3)2", "space_group": "R-3", "property": "relaxed structure and formation energy", "method": {"name": "r²SCAN", "program": "dft", "known_error": "On oxides and halides in our tests, it missed measured formation enthalpies by 0.07 eV per atom and volumes by 1% on average. Its competing phases and elements may have used any of our builds. Put on one zero, their energies agreed within 0.13 meV per atom in nine of ten, but about one magnetic run in fifty ended in another state."}, "notes": ["A learned potential took the relaxation's first steps, and DFT finished it. No distortion of lower symmetry was looked for, except any that an order of spins or orbitals brings, so the crystal may be unstable against one.", "The values with spin–orbit coupling rest on a further run, with no atom moved. All the others leave it out. In our tests on four compounds of Pb, formation energies lay 0.12 eV per atom below measured enthalpies on average without the coupling, and 0.03 below with it.", "The hull is built from a list of measured and predicted phases of these elements, in the same method. Most of those were relaxed by a learned potential and then loosely by DFT, which in a few left the potential's cell as it was.", "In our tests the cohesive energies of 22 transition metals missed by 0.4 eV per atom on average, and a compound carries its elements' errors in proportion.", "Without spin–orbit coupling, which lowers free atoms of Tl, Pb, Bi and Po, the cohesive energy is too high.", "Our list of phases has no other structure of this formula, so none was compared.", "With spin–orbit coupling a gap in r²SCAN is usually too narrow, so it needn't be nearer the real one than the gap without."], "values": {"formation_energy_eV_per_atom": -2.632, "energy_above_hull_meV_per_atom": 0, "cohesive_energy_eV_per_atom": 6.21, "band_gap_eV": 4.19, "gap_is_direct": false, "least_direct_gap_eV": 4.36, "density_g_per_cm3": 5.41, "volume_Å3_per_atom": 11.41, "magnetic_order": "none", "formation_energy_with_spin_orbit_eV_per_atom": -2.578, "band_gap_with_spin_orbit_eV": 3.4, "least_direct_gap_with_spin_orbit_eV": 3.56, "dimensions_of_bonding": 3, "is_polar": false, "nearest_neighbours_Å": {"B–O": 1.38, "Sc–O": 2.11, "Bi–O": 2.4}, "neighbours": {"Bi": "6 O at 2.40 Å [BiO₆ octahedron]", "Sc": "6 O at 2.11 Å [ScO₆ octahedron]", "B": "3 O at 1.38 Å", "O": "1 B at 1.38 Å, 1 Sc at 2.11 Å (B–O–Sc 125°) and 1 Bi at 2.40 Å"}, "shortest_distances_of_other_pairs_Å": {"Bi–Sc": 3.92}, "lowest_mixture_of_other_formulas": [{"formula": "ScBO3", "space_group": "R-3c", "share_of_atoms": 0.5, "formation_energy_eV_per_atom": -3.273, "structure_is_from": "the Materials Project"}, {"formula": "Bi3B5O12", "space_group": "Pnma", "share_of_atoms": 0.286, "formation_energy_eV_per_atom": -2.15, "structure_is_from": "the Materials Project"}, {"formula": "Bi4O3(BO3)2", "space_group": "P2_1/c", "share_of_atoms": 0.214, "formation_energy_eV_per_atom": -1.764, "structure_is_from": "the Materials Project"}], "energy_above_that_mixture_meV_per_atom": -4}, "structure": {"cell": {"a": 4.949, "c": 16.133}, "sites": [["Bi", "3a", 0, 0, 0], ["Sc", "3b", 0, 0, 0.5], ["B", "6c", 0, 0, 0.2438], ["O", "18f", 0.0341, 0.2937, 0.2448]], "relaxed_in": "r²SCAN", "before_relaxation": {"source": "a calculated one, made by putting other elements into a structure from the Materials Project or the Crystallography Open Database and relaxing it with the learned potential PET-OMat", "space_group": "R-3", "cell": {"a": 4.985, "c": 16.314}, "sites": [["Bi", "3a", 0, 0, 0], ["Sc", "3b", 0, 0, 0.5], ["B", "6c", 0, 0, 0.2438], ["O", "18f", 0.033, 0.2934, 0.2448]]}}, "notes_on_the_results": {"notes": ["Through its 6 O, Bi shares corners with 6 Sc and 6 B. Through its 6 O, Sc shares corners with 6 Bi and 6 B. Through its 3 O, B shares corners with 3 Bi and 3 Sc.", "The formation energy is relative to rhombohedral Bi, hcp Sc (ferromagnetic in r²SCAN, unlike the real metal; the moments lower that metal by about 40 meV per Sc atom), α-rhombohedral B and O₂ molecules.", "No moments survive from a start with parallel spins.", "The band gap is indirect, from a point near k = (0.17, 0.13, 0.51) to the zone-boundary point k = (0.5, 0, 0.5). The least direct gap lies at a point near k = (0.32, 0.09, 0.65). Here k is in the reciprocal axes of the conventional cell.", "Without spin–orbit coupling, a wide gap in r²SCAN of an oxide of Bi is typically within about 10% of the measured edge of absorption."]}, "run_times": {"relaxation_and_ground_state": ["The learned potential PET-MAD, first guess at the structure, which DFT may not use (10 atoms): 13 s on 4 vCPUs (AMD EPYC).", "r²SCAN single point, 3 runs (10 atoms): from 5 s (4×4×4 k-mesh) to 9 s (432 k-points) on 4 vCPUs (AMD EPYC), summing to 20 s.", "r²SCAN relaxation (10 atoms, 98 k-points, 4 steps): 8 s on 4 vCPUs (AMD EPYC).", "r²SCAN single point with band energies, 3 runs (10 atoms, 98 k-points): from 7 s (bands at 19 k-points) to 12 s (bands at 140 k-points) on 4 vCPUs (AMD EPYC), summing to 27 s.", "r²SCAN+SOC single point with band energies (10 atoms, 4×4×4 k-mesh, bands at 12 k-points): 8 s on 4 vCPUs (AMD EPYC).", "r²SCAN+SOC single point with band energies (10 atoms, 4×4×4 k-mesh, with a search for the band edges over many further k-points): 7 s on 16 vCPUs (AMD EPYC).", "Together these used 6.9 vCPU-minutes."]}}